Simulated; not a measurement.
{"formula": "HfO2", "space_group": "P2_1/c", "property": "orbital make-up of the electronic states", "method": {"name": "r²SCAN, with Löwdin's projections of the states", "program": "our DFT code", "known_error": "In our tests on 61 crystals, our DFT code and VASP agreed within 0.05 eV on a centre and 1 point on a share nine times in ten, but another choice of orbitals often changes a share by 10 to 60% of itself, and typically moves a centre by 0.1 eV, or by 0.3 for an early metal's d and 0.7 for a metal's p."}, "notes": ["Our DFT code projects the states on free atoms' orbitals, made orthogonal by Löwdin's method, and our own script averages over energy, so counts and shares are approximate.", "A shell's centre is the mean energy of the middle 80% of its filled states, over all its element's atoms, and its marks are the means around their 10% and 90% points. Its count includes its share of the bonds, so a formally empty shell has one too.", "What a shell has below the lowest energy that is counted, as in the 2s bands of N, O and F, is left out, so its count can be short.", "Energies are from the valence-band top, and states are counted down to −12 eV. A shell may have gaps between its marks, so its centre is a mean and needn't be a level. Weight in a distant band can pull a mark far out, and the centre too.", "The shares of the highest filled and the lowest empty state are means over any states that are degenerate with them. Those within 0.3 eV can differ, since a flatter band nearby can outweigh that state.", "The rest of the states lies in shells that aren't named, such as most elements' outer s, or in no orbital, as between the atoms. Most metals' empty p shells aren't projected on, so their neighbours' counts and shares take in part of that weight.", "These states are calculated without spin–orbit coupling, which would split Hf 5d.", "The remaining notes are on the crystal's structure and ground state.", "The gap in r²SCAN is typically 20 to 30% too narrow, by our tests."], "structure": {"cell": {"a": 5.114, "b": 5.181, "c": 5.296, "beta": 99.49}, "sites": [["Hf", "4e", 0.2238, 0.0419, 0.2919], ["O", "4e", 0.0521, 0.7424, 0.5214], ["O", "4e", 0.4302, 0.1665, 0.6558]], "relaxed_in": "r²SCAN", "starting_structure": "a measured one from the Crystallography Open Database"}, "values": {"filled_shells": {"Hf 5d": {"electrons_per_atom": 1.7, "centre_eV": -3.42, "lower_mark_eV": -4.8, "upper_mark_eV": -1.4}, "O 2p": {"electrons_per_atom": 4.9, "centre_eV": -2.42, "lower_mark_eV": -4.5, "upper_mark_eV": -0.7}}, "shares_within_0.3_eV_of_the_valence_band_top_percent": {"O 2p": 97, "Hf 5d": 2, "the rest": 2}, "shares_within_0.3_eV_of_the_conduction_band_bottom_percent": {"Hf 5d": 85, "O 2p": 11, "the rest": 4}, "shares_of_the_highest_filled_state_percent": {"O 2p": 99, "the rest": 1}, "shares_of_the_lowest_empty_state_percent": {"Hf 5d": 85, "O 2p": 10, "the rest": 5}}, "ground_state": {"method": "r²SCAN", "program": "our DFT code", "energy_above_hull_meV_per_atom": 0, "magnetic_order": "none"}, "run_times": {"this_property": ["Our DFT code, r²SCAN single point with density of states (12 atoms, 5×5×5 k-mesh, 11×11×11 k-mesh for the density of states): 30 s on 16 vCPUs (Intel Xeon)."]}}